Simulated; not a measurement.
{"material": "amorphous SiO₂/largely crystalline HfO₂ with an oxide layer of 75% B and 25% P", "family": "dipole layers between amorphous silica and largely crystalline hafnia", "design": {"dopant": "P", "codopant": "B", "share": 75}, "added_cations_1e14_per_cm2": {"B": 5.44, "P": 1.81}, "method": "Learned potentials made this structure. NEP89 quenched the two films, and PET-MAD relaxed them, and then, with every mass set to 25 u, melted the middle of the stack at 5000 K, held it at 3200 K for 4.5 ps, cooled it to 1400 K in 9 ps and then to 100 K, and relaxed it. r²SCAN at 500 eV (PAW, Γ point, dipole correction) then relaxed it for up to 12 steps, towards 0.12 eV/Å. Atoms tagged 0 stayed where the potentials put them, and those tagged 2 moved as one body. The undoped stacks' and crystalline oxides' values were calculated beforehand in the DFT code, with the same PAW files. A threshold shift is the vacuum step of a blank, which is the same stack with a layer of HfO₂, less this stack's. In trials with P alone, no chain of bonds joined the silica to the hafnia in 3 of 16 cells. The shift of such a cell is that of two separate faces with the oxide between them, and not of a bonded gate stack.", "check_against_measurements": "This method missed its check: for six elements, differences between mean shifts were 0.32 V off, where 0.25 was allowed and predicting no change gives 0.44. That supports a large change's direction, and not its size. The other quantities are unchecked. No measured shift was compared for B. No measured shift was compared for P.", "limits": "There is no silicon channel, gate metal or fixed charge, and the layer was put at the interface by hand. The potentials have no explicit long-range electrostatics. PET-MAD's energies favour large dipoles more than r²SCAN's do, so it probably exaggerates differences between layers. The slab's free faces can set its gap. The melt's height is fixed by an assumed volume for each oxide, which the added thickness mostly repeats.", "note": "This is one small glass. Its step scatters from glass to glass by 0.6 to 1.2 V, depending on the layer, so only the mean of many is a prediction. A state's shares are as the DFT code divides it among the atoms, and another division would give other shares.", "zero_of_the_shifts": "The blank only adds HfO₂ to HfO₂, which should shift nothing, yet its vacuum step lies 0.26 ± 0.05 V from that of the stack with no layer, for an unknown cause. So the zero of these shifts is unsure by about that much, and those from the blank were mostly more negative than the measured ones.", "threshold_shift_of_all_cells_V": {"mean": -0.31, "standard_error": 0.099, "cells": 124, "mean_from_the_stack_with_no_layer": -0.061}, "r2SCAN": {"vacuum_step_hafnia_less_silica_eV": -1.132, "slab_gap_eV": 4.294, "highest_filled_state_shares": {"O": 0.93, "Si": 0.0, "Hf": 0.06, "B": 0.0, "P": 0.0}, "lowest_empty_state_shares": {"O": 0.38, "Si": 0.0, "Hf": 0.62, "B": 0.0, "P": 0.0}, "threshold_shift_V": -0.256, "largest_force_left_eV_per_angstrom": 0.114, "dopants": {"B": {"effective_coordination_number": 2.96, "oxygen_bond_angstrom": 1.367, "share_of_its_oxygens_on_Si": 0.07, "share_of_its_oxygens_on_Hf": 0.67}, "P": {"effective_coordination_number": 3.98, "oxygen_bond_angstrom": 1.539, "share_of_its_oxygens_on_Si": 0.12, "share_of_its_oxygens_on_Hf": 0.75}}, "Si_O_Si_bridges": 47, "oxygens_on_one_Si": 2, "O_O_bonds": 0}, "structure_from_the_learned_potentials": {"cell_angstrom": [10.5, 10.5, 29.0], "elements": "O O O Si O O Si Si O O O O O O Si O O Si Si O O O Si O O Si Si Si Si O O O Si Si O O O O O O O O O Si O Si O O O O O O Si Si Si O Si O Si O Si O O Si O Si Si O O O O O O O Hf O O O Hf O O O Hf O O O O Hf Hf Hf O Hf Hf Hf O Hf Hf O Hf O Hf Hf O O O Hf Hf O O O O O Hf O O O Hf O O O Hf Hf O Hf O Hf Hf O O O O O O O O O Hf O O O O O O O O O O O B B O O O O O O B O O B P O O P B B", "tags": "0010101110110011100001100000111101010111100011001100110001111111000011002121222112111212221121211121112122122111121222122221211111122211222212121111111111111111111111", "positions_angstrom": [[1.993, 1.491, 8.813], [4.124, 2.274, 7.416], [1.883, 9.21, 12.2], [9.264, 4.665, 5.892], [8.605, 8.762, 9.835], [5.684, 2.677, 5.385], [4.776, 10.062, 9.444], [3.783, 4.095, 11.09], [8.242, 0.718, 10.38], [8.797, 4.752, 7.447], [7.352, 8.331, 12.132], [0.944, 5.744, 9.628], [2.145, 7.383, 7.876], [10.11, 0.345, 8.569], [6.491, 5.362, 10.476], [9.901, 8.878, 12.292], [3.509, 3.626, 9.582], [0.971, 0.713, 7.806], [4.201, 2.12, 5.811], [4.209, 0.537, 5.448], [8.827, 8.846, 5.902], [4.072, 2.786, 11.985], [8.715, 10.254, 9.162], [0.707, 1.694, 6.523], [6.186, 9.282, 5.881], [2.077, 8.446, 6.644], [9.853, 7.606, 6.212], [4.667, 9.713, 6.269], [4.796, 1.405, 11.612], [4.212, 8.049, 12.494], [7.723, 4.908, 11.442], [6.59, 4.566, 9.065], [0.854, 7.152, 8.841], [8.918, 3.818, 11.217], [7.365, 2.613, 7.516], [7.881, 4.459, 15.396], [4.688, 10.034, 7.858], [3.578, 9.235, 10.186], [0.868, 6.747, 12.091], [0.769, 8.298, 10.001], [5.225, 6.543, 14.337], [10.065, 7.369, 7.838], [2.804, 2.816, 5.238], [7.881, 3.848, 8.433], [4.719, 1.088, 10.008], [7.891, 1.188, 11.9], [1.689, 9.894, 7.248], [1.978, 3.761, 7.514], [10.371, 4.374, 11.581], [6.662, 6.901, 10.07], [3.549, 8.567, 5.968], [7.71, 10.076, 7.905], [3.413, 9.325, 11.794], [1.042, 5.403, 11.228], [2.926, 2.761, 8.383], [8.186, 3.61, 5.219], [1.425, 3.113, 6.129], [6.109, 9.418, 10.062], [8.5, 9.043, 13.038], [8.238, 0.132, 13.069], [7.197, 8.331, 10.523], [8.704, 2.546, 12.174], [6.326, 1.518, 12.044], [0.702, 8.277, 11.626], [9.304, 6.249, 5.475], [7.235, 2.443, 5.893], [7.643, 9.903, 6.294], [7.726, 0.898, 5.603], [8.844, 3.384, 9.65], [2.474, 4.819, 11.651], [0.268, 4.088, 5.559], [0.856, 7.983, 5.66], [8.297, 4.84, 23.728], [9.489, 8.367, 20.205], [1.753, 3.087, 23.352], [9.125, 1.339, 20.076], [8.294, 1.341, 23.724], [0.281, 10.089, 21.967], [9.668, 8.338, 22.254], [5.4, 8.335, 16.616], [4.392, 2.152, 16.147], [0.279, 3.09, 21.965], [5.455, 8.702, 18.634], [5.371, 9.114, 14.386], [7.15, 4.972, 19.378], [3.004, 10.095, 21.769], [4.111, 8.451, 20.142], [1.753, 10.088, 23.355], [1.754, 6.587, 23.348], [7.004, 6.588, 23.356], [6.752, 2.73, 18.25], [2.601, 3.149, 19.644], [4.419, 8.34, 22.251], [2.442, 9.933, 19.565], [3.048, 8.34, 23.721], [8.381, 9.962, 19.614], [8.496, 6.549, 19.635], [1.838, 5.188, 18.985], [7.0, 3.088, 23.353], [1.566, 8.007, 19.445], [8.503, 3.205, 19.383], [4.294, 6.517, 16.387], [0.604, 1.339, 23.781], [0.021, 0.796, 16.076], [3.048, 4.838, 23.719], [9.667, 1.338, 22.253], [0.831, 7.131, 17.566], [5.856, 8.342, 23.781], [5.529, 3.087, 21.963], [6.507, 0.011, 19.008], [10.063, 3.851, 14.828], [9.151, 10.024, 17.748], [5.448, 1.251, 17.734], [3.006, 6.59, 21.765], [9.508, 6.625, 17.993], [5.532, 6.59, 21.966], [4.415, 1.338, 22.253], [0.606, 4.841, 23.778], [2.128, 2.516, 15.126], [8.255, 10.089, 21.77], [7.002, 10.088, 23.353], [9.665, 4.839, 22.254], [8.298, 8.338, 23.726], [5.454, 4.409, 18.501], [0.606, 8.336, 23.779], [3.179, 6.634, 19.555], [0.324, 2.818, 16.309], [9.538, 3.118, 17.753], [3.559, 4.792, 17.26], [1.091, 10.41, 18.13], [2.092, 1.336, 20.046], [8.254, 6.588, 21.77], [0.282, 6.588, 21.959], [5.855, 4.838, 23.778], [4.023, 10.32, 18.364], [1.811, 3.215, 17.715], [4.418, 4.838, 22.249], [5.853, 1.338, 23.779], [3.0, 3.084, 21.766], [3.046, 1.34, 23.729], [4.141, 4.801, 20.134], [8.251, 3.092, 21.769], [9.546, 4.794, 20.175], [5.534, 10.09, 21.96], [4.04, 0.191, 12.37], [9.354, 6.132, 14.542], [3.273, 7.772, 14.905], [2.918, 7.387, 17.552], [8.466, 7.09, 14.962], [3.258, 2.36, 15.643], [7.165, 8.118, 19.376], [4.339, 2.599, 18.914], [5.033, 6.598, 18.504], [1.266, 5.351, 16.651], [7.493, 6.751, 15.861], [6.054, 0.049, 16.208], [2.11, 4.664, 17.555], [5.95, 5.122, 16.584], [0.361, 8.759, 16.428], [7.114, 5.431, 15.942], [4.502, 7.833, 14.003], [8.481, 8.376, 14.5], [5.054, 5.092, 11.141], [0.026, 10.127, 17.067], [9.131, 4.802, 14.9], [5.65, 9.382, 15.729]]}, "structure_after_r2SCAN": {"cell_angstrom": [10.5, 10.5, 29.0], "elements": "O O O Si O O Si Si O O O O O O Si O O Si Si O O O Si O O Si Si Si Si O O O Si Si O O O O O O O O O Si O Si O O O O O O Si Si Si O Si O Si O Si O O Si O Si Si O O O O O O O Hf O O O Hf O O O Hf O O O O Hf Hf Hf O Hf Hf Hf O Hf Hf O Hf O Hf Hf O O O Hf Hf O O O O O Hf O O O Hf O O O Hf Hf O Hf O Hf Hf O O O O O O O O O Hf O O O O O O O O O O O B B O O O O O O B O O B P O O P B B", "tags": "0010101110110011100001100000111101010111100011001100110001111111000011002121222112111212221121211121112122122111121222122221211111122211222212121111111111111111111111", "positions_angstrom": [[1.993, 1.491, 8.813], [4.124, 2.274, 7.416], [1.936, 9.249, 12.189], [9.264, 4.665, 5.892], [8.623, 8.742, 9.806], [5.684, 2.677, 5.385], [4.807, 10.051, 9.447], [3.752, 4.102, 11.088], [8.263, 0.708, 10.379], [8.797, 4.752, 7.447], [7.416, 8.314, 12.119], [0.928, 5.756, 9.645], [2.145, 7.383, 7.876], [10.11, 0.345, 8.569], [6.46, 5.359, 10.469], [9.94, 8.976, 12.234], [3.5, 3.63, 9.579], [0.971, 0.713, 7.806], [4.201, 2.12, 5.811], [4.209, 0.537, 5.448], [8.827, 8.846, 5.902], [4.06, 2.789, 11.967], [8.721, 10.244, 9.159], [0.707, 1.694, 6.523], [6.186, 9.282, 5.881], [2.077, 8.446, 6.644], [9.853, 7.606, 6.212], [4.667, 9.713, 6.269], [4.823, 1.428, 11.593], [4.254, 8.086, 12.6], [7.656, 4.874, 11.459], [6.585, 4.564, 9.059], [0.854, 7.152, 8.841], [8.897, 3.84, 11.229], [7.365, 2.613, 7.516], [7.918, 4.544, 15.553], [4.688, 10.034, 7.858], [3.65, 9.2, 10.224], [0.9, 6.809, 12.092], [0.801, 8.318, 9.983], [5.228, 6.577, 14.437], [10.065, 7.369, 7.838], [2.804, 2.816, 5.238], [7.881, 3.848, 8.433], [4.725, 1.081, 9.997], [7.909, 1.21, 11.885], [1.689, 9.894, 7.248], [1.978, 3.761, 7.514], [10.307, 4.478, 11.618], [6.665, 6.896, 10.072], [3.549, 8.567, 5.968], [7.71, 10.076, 7.905], [3.481, 9.332, 11.831], [1.021, 5.446, 11.252], [2.926, 2.761, 8.383], [8.186, 3.61, 5.219], [1.425, 3.113, 6.129], [6.154, 9.428, 10.06], [8.546, 9.071, 13.013], [8.209, 0.146, 13.053], [7.223, 8.321, 10.516], [8.757, 2.545, 12.166], [6.357, 1.611, 11.98], [0.745, 8.335, 11.608], [9.304, 6.249, 5.475], [7.235, 2.443, 5.893], [7.643, 9.903, 6.294], [7.726, 0.898, 5.603], [8.843, 3.41, 9.659], [2.435, 4.804, 11.655], [0.268, 4.088, 5.559], [0.856, 7.983, 5.66], [8.308, 4.96, 23.882], [9.524, 8.486, 20.352], [1.764, 3.207, 23.506], [9.15, 1.463, 20.231], [8.305, 1.461, 23.877], [0.292, 10.208, 22.12], [9.678, 8.458, 22.407], [5.451, 8.409, 16.742], [4.494, 2.341, 16.29], [0.29, 3.21, 22.118], [5.499, 8.803, 18.764], [5.45, 9.144, 14.49], [7.186, 5.098, 19.528], [3.015, 10.215, 21.922], [4.153, 8.574, 20.286], [1.764, 10.208, 23.508], [1.764, 6.707, 23.501], [7.015, 6.708, 23.509], [6.819, 2.855, 18.373], [2.68, 3.261, 19.775], [4.43, 8.46, 22.404], [2.506, 10.044, 19.698], [3.058, 8.46, 23.874], [8.415, 10.08, 19.768], [8.539, 6.669, 19.784], [1.864, 5.341, 19.103], [7.011, 3.208, 23.506], [1.605, 8.112, 19.586], [8.552, 3.32, 19.513], [4.316, 6.615, 16.514], [0.615, 1.459, 23.934], [0.091, 0.904, 16.228], [3.058, 4.958, 23.872], [9.678, 1.458, 22.406], [0.872, 7.211, 17.74], [5.867, 8.462, 23.934], [5.54, 3.207, 22.116], [6.561, 0.116, 19.11], [10.086, 3.893, 14.952], [9.206, 10.16, 17.912], [5.519, 1.361, 17.856], [3.017, 6.71, 21.918], [9.531, 6.73, 18.128], [5.543, 6.71, 22.119], [4.426, 1.458, 22.406], [0.617, 4.961, 23.932], [2.222, 2.679, 15.27], [8.266, 10.209, 21.923], [7.013, 10.208, 23.506], [9.676, 4.959, 22.407], [8.308, 8.458, 23.88], [5.514, 4.528, 18.644], [0.617, 8.456, 23.932], [3.222, 6.752, 19.709], [0.397, 2.927, 16.451], [9.628, 3.222, 17.907], [3.606, 4.902, 17.419], [1.151, 10.526, 18.282], [2.201, 1.447, 20.185], [8.265, 6.708, 21.924], [0.293, 6.708, 22.112], [5.866, 4.958, 23.931], [4.088, 10.432, 18.501], [1.875, 3.325, 17.877], [4.429, 4.958, 22.402], [5.864, 1.458, 23.932], [3.011, 3.204, 21.919], [3.057, 1.46, 23.882], [4.169, 4.908, 20.278], [8.262, 3.212, 21.922], [9.578, 4.911, 20.321], [5.544, 10.209, 22.113], [4.122, 0.201, 12.38], [9.375, 6.152, 14.553], [3.324, 7.885, 15.02], [2.956, 7.492, 17.683], [8.524, 7.145, 14.964], [3.354, 2.53, 15.789], [7.2, 8.234, 19.529], [4.422, 2.696, 19.067], [5.056, 6.716, 18.653], [1.305, 5.431, 16.78], [7.551, 6.866, 15.887], [6.046, 0.132, 16.313], [2.154, 4.774, 17.703], [6.014, 5.286, 16.74], [0.396, 8.862, 16.606], [7.168, 5.555, 16.055], [4.548, 7.89, 14.113], [8.584, 8.418, 14.473], [5.009, 5.117, 11.114], [0.081, 10.236, 17.226], [9.155, 4.85, 14.999], [5.688, 9.446, 15.841]]}, "run_times": ["melt and quench of 2 cells with the learned potential PET-MAD, 64 runs (166 atoms): 1,981 to 5,864 s each on 4 vCPUs (AMD EPYC, Intel Xeon).", "r²SCAN relaxation, 127 runs (166 atoms): 99 to 917 s each on 16 vCPUs (AMD EPYC, Intel Xeon).", "HSE06 single point, 4 runs (166 atoms): 399 to 1,049 s each on 16 vCPUs (AMD EPYC, Intel Xeon)."]}